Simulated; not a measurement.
{"material": "amorphous Si₅₆Ca₄₄ oxynitride with 31% N", "nominal_atomic_percent": {"Ca": 18.72, "N": 17.81, "O": 39.65, "Si": 23.82}, "how_its_cells_were_made": "The learned potential PET-MAD-S 1.6 cooled 6 melts of about 101 atoms (starting temperature 3700 to 4200 K) at 82 to 92 K/ps, with its pressure corrected to DFT's, to 45% of their starting temperature, and then to 300 K in a few ps. VASP, in r²SCAN+rVV10 without spin, then relaxed each glass's atoms and volume at 0 K. Springs kept the hot anions from pairing. So fast a quench leaves more disorder than a real glass has, and the composition may really crystallise or unmix.", "cell": "Number 5 of 6. One cell's values scatter about the glass's.", "atoms_in_the_cell": {"Ca": 19, "N": 18, "O": 40, "Si": 24}, "structure": {"method": "A learned potential's quench, last relaxed in r²SCAN+rVV10 by our DFT code.", "cubic_cell_side_angstrom": 11.104, "positions_angstrom": {"Ca": [[7.99, 2.0, 6.09], [2.81, 4.47, 9.85], [0.16, 3.73, 1.55], [3.92, 0.05, 10.56], [0.38, 8.96, 2.33], [4.94, 6.24, 5.76], [2.81, 3.21, 4.24], [1.27, 10.52, 7.89], [10.44, 9.63, 10.31], [2.16, 6.05, 2.83], [5.09, 5.2, 1.6], [10.58, 7.19, 5.39], [3.49, 7.55, 10.7], [6.45, 1.66, 2.25], [0.66, 0.72, 4.59], [3.95, 0.58, 5.92], [7.73, 7.28, 7.27], [6.13, 9.64, 4.83], [9.65, 4.13, 8.55]], "N": [[6.31, 8.33, 2.64], [8.64, 6.79, 3.68], [4.1, 2.73, 10.75], [3.66, 9.64, 3.27], [7.41, 10.63, 6.86], [7.8, 5.2, 9.76], [1.65, 7.08, 6.65], [3.85, 0.98, 1.58], [2.97, 8.88, 8.52], [4.07, 8.7, 5.8], [10.05, 10.93, 8.06], [8.2, 6.13, 0.91], [2.1, 1.82, 8.57], [6.6, 3.61, 0.77], [8.79, 7.96, 9.4], [10.87, 6.48, 1.96], [3.14, 3.83, 2.14], [10.44, 6.19, 10.18]], "O": [[0.95, 2.52, 6.12], [6.3, 1.25, 10.79], [3.55, 2.61, 6.37], [8.05, 10.02, 3.55], [3.88, 7.18, 1.94], [3.01, 5.31, 5.07], [4.99, 5.71, 10.14], [5.79, 8.53, 7.86], [8.87, 0.41, 10.38], [6.68, 10.18, 9.61], [6.7, 7.56, 5.29], [8.2, 1.52, 3.67], [1.67, 5.54, 0.52], [1.6, 8.11, 4.04], [2.73, 1.01, 4.02], [1.19, 11.07, 10.23], [9.04, 8.53, 1.59], [5.95, 5.71, 3.66], [9.53, 0.19, 5.42], [1.61, 2.38, 0.24], [10.43, 10.96, 3.0], [2.17, 6.48, 9.28], [8.5, 2.16, 8.29], [9.42, 8.8, 6.38], [0.93, 8.19, 0.29], [6.0, 3.45, 9.12], [1.94, 10.24, 5.64], [0.35, 8.31, 8.59], [9.58, 3.5, 6.04], [7.33, 10.5, 1.12], [9.37, 3.65, 0.46], [5.26, 0.59, 3.96], [0.51, 5.04, 5.35], [6.11, 5.66, 7.62], [0.14, 2.97, 3.79], [4.81, 10.67, 7.77], [9.89, 6.26, 7.49], [10.73, 2.06, 9.59], [4.55, 9.32, 0.65], [2.02, 4.42, 7.47]], "Si": [[9.11, 10.31, 6.78], [6.37, 10.1, 8.03], [6.15, 5.1, 9.13], [3.84, 0.27, 3.08], [0.45, 6.6, 0.36], [8.0, 4.44, 0.33], [4.59, 8.64, 2.12], [2.73, 9.06, 4.77], [6.97, 6.95, 3.8], [9.22, 6.8, 2.13], [5.73, 2.84, 10.61], [9.5, 1.13, 8.97], [3.25, 2.52, 1.09], [7.33, 0.03, 10.72], [10.97, 3.53, 5.28], [1.87, 7.6, 8.21], [8.66, 6.57, 10.4], [4.22, 9.02, 7.44], [2.21, 2.79, 7.23], [1.88, 5.53, 6.21], [9.07, 0.18, 3.8], [7.67, 9.25, 2.15], [10.23, 7.2, 8.76], [1.17, 1.56, 9.96]]}}, "density": {"method": "The volume that VASP's r²SCAN+rVV10 gave after the learned potential's quench.", "known_error": "It was 4% from the measured density (root mean square) in 45 oxide glasses and dense films.", "g_per_cm3": 2.82}, "thermal_conductivity": {"method": "Calculated by the harmonic theory of Allen and Feldman, in r²SCAN+rVV10 without spin, by our plane-wave PAW DFT code. That relaxed the cell's atoms again at its volume, to 0.003 eV/Å, and found its force constants by perturbation theory, at 500 eV and Γ. They were interpolated to 4×4×4 wavevectors, with the long-ranged forces of the Born charges. A mode's diffusivity sums its couplings to the others by the heat flux, and we gave that sum's delta function a Gaussian's standard deviation of 1.3 meV, which is four spacings of the lower half of the modes. The modes have Bose–Einstein statistics, and the structure is frozen at every temperature. Anharmonicity, the long free paths of sound waves, any electrons' heat and a film's interfaces are left out.", "known_error": "It usually reads low, and it failed its check on films. For about 55 bulk oxide glasses at room temperature, it gave a median 0.8 of the measured value, and 0.65 to 1.1 for eight in ten. About a quarter of those were measured as diffusivities, which we multiplied by our own heat capacities. For 19 oxide and nitride films the median was 0.8 too, but that range was 0.5 to 1.6, and it predicted the changes between one laboratory's films no better than assuming none. In–Zn and In–Ga–Zn oxides read 0.45 to 0.75, and no oxide of Hf or Zr could be checked. Other temperatures are nearly unchecked, and the cold values can be much lower still, as Si₃N₄'s was at 100 K.", "at_300_k_w_per_m_k": 0.837, "along_x_y_and_z_at_300_k_w_per_m_k": [0.871, 0.798, 0.843], "by_temperature_w_per_m_k": {"100 K": 0.432, "150 K": 0.598, "200 K": 0.707, "250 K": 0.782, "300 K": 0.837, "400 K": 0.909, "500 K": 0.952, "600 K": 0.979}}, "dielectric_response": {"method": "Perturbation theory in r²SCAN+rVV10 by our DFT code, on a shifted 2×2×2 mesh, with the ions' part from the harmonic modes at Γ. One soft mode can dominate that part in a cell.", "known_error": "These weren't themselves checked against measurements. In 356 oxide cells both constants were a median 2% above those of a method in VASP, whose static constant erred by about 25% against measured oxides. That one was 1.6 to 1.8 times too high for five of nine films with much La or Zr, and only 0.4 to 0.6 of the four highest measured constants, those of Nb₂O₅, SrTa₂O₆, LaLuO₃ and a bismuth borate.", "electronic_dielectric_constant": 3.08, "static_dielectric_constant": 9.11, "mean_born_charges_e": {"Ca": 2.37, "N": -2.21, "O": -1.91, "Si": 2.97}}, "run_times": ["r²SCAN+rVV10 relaxation, perturbation theory with a field and Allen–Feldman sums in our DFT code (101 atoms): 418 s on 16 vCPUs (AMD EPYC)."]}